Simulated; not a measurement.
{"formula": "C6H8CdN6O6", "space_group": "P2_1/c", "property": "band gap", "method": {"name": "HSE06, without phonons or spin–orbit coupling, but for the values that name the coupling", "program": "dft", "known_error": "In our tests on crystals of molecules or rare-gas atoms, HSE06's gap was 2 to 4.6 eV narrower than our G₀W₀'s and 3.8 narrower than one measured band gap, though 0.3 above one edge of absorption."}, "notes": ["HSE06's band edges were sought on its k-mesh, at points where the ground state's bands lie at or near their edges, and where its own levels pointed to a narrower gap. So a place that symmetry doesn't fix is usually taken from those bands, and is only rough.", "Coordinates of k are in the reciprocal axes of the conventional cell."], "structure": {"cell": {"a": 9.318, "b": 8.695, "c": 6.608, "beta": 90.76}, "sites": [["Cd", "2a", 0, 0, 0], ["C", "4e", 0.227, 0.2438, 0.5759], ["C", "4e", 0.2994, 0.1111, 0.1381], ["C", "4e", 0.3237, 0.6239, 0.7123], ["O", "4e", 0.0973, 0.594, 0.2055], ["O", "4e", 0.1039, 0.2425, 0.9949], ["O", "4e", 0.2888, 0.1182, 0.6086], ["N", "4e", 0.2274, 0.5249, 0.6409], ["N", "4e", 0.4339, 0.1005, 0.2031], ["N", "4e", 0.4467, 0.5495, 0.7489], ["H", "4e", 0.0249, 0.6335, 0.1101], ["H", "4e", 0.1606, 0.5199, 0.138], ["H", "4e", 0.3072, 0.745, 0.7379], ["H", "4e", 0.4558, 0.0924, 0.697]], "relaxed_in": "r²SCAN+rVV10", "starting_structure": "a measured one from the Crystallography Open Database"}, "values": {"band_gap_eV": 5.77, "gap_type": "direct", "valence_top_at": "near k = (0, 0.17, 0)", "conduction_bottom_at": "near k = (0, 0.17, 0)", "least_direct_gap_eV": 5.77, "band_gap_with_spin_orbit_eV": 5.77}, "ground_state": {"method": "r²SCAN+rVV10", "program": "dft", "energy_above_hull_meV_per_atom": 141, "band_gap_eV": 4.54, "magnetic_order": "none"}, "notes_on_the_results": {"notes": ["Spin–orbit coupling doesn't change the gap in r²SCAN on this structure, and so is taken not to change HSE06's.", "The remaining notes are on the crystal's structure and ground state.", "Its volume ends 6% smaller than in the measured structure from which it began. The calculation leaves out thermal and zero-point expansion."]}, "run_times": {"this_property": ["HSE06 single point with band energies (54 atoms, 12 k-points, bands at 10 k-points): 34 s on 16 vCPUs (AMD EPYC).", "r²SCAN single point, 2 runs (54 atoms): 6 s (24 k-points) and 23 s (72 k-points) on 16 vCPUs.", "r²SCAN single point with band energies, 4 runs (54 atoms, 24 k-points): from 13 s (bands at 43 k-points) to 30 s (bands at 34 k-points) on 16 vCPUs, summing to 80 s.", "r²SCAN+SOC single point with band energies (54 atoms, 24 k-points, with a search for the band edges over many further k-points): 25 s on 16 vCPUs (AMD EPYC).", "Together these used 45 vCPU-minutes.", "Of these, the runs added for a study of the band edges with spin–orbit coupling (methods run: r²SCAN, r²SCAN+SOC) used 36 vCPU-minutes.", "A calculation may also rest on runs that weren't added for it."]}}